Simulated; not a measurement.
{"formula": "Ca2AgAu", "space_group": "Pmc2_1", "property": "relaxed structure and formation energy", "method": {"name": "r²SCAN", "program": "dft", "known_error": "On alloys and other crystals with few anions or none in our tests, it missed measured formation enthalpies by 0.05 eV per atom and volumes by 1.5% on average. Its competing phases and elements may have used one too. Put on one zero, their energies agreed within 0.13 meV per atom in nine of ten, but about one magnetic run in fifty ended in another state."}, "notes": ["A learned potential took the relaxation's first steps, and DFT finished it. No distortion of lower symmetry was looked for, except any that an order of spins or orbitals brings, so the crystal may be unstable against one.", "The values with spin–orbit coupling rest on a further run, with no atom moved. All the others leave it out.", "The hull is built from a list of measured and predicted phases of these elements, in the same method. Most of those were relaxed by a learned potential and then loosely by DFT, which in a few left the potential's cell as it was.", "In our tests the cohesive energies of 22 transition metals missed by 0.4 eV per atom on average, and a compound carries its elements' errors in proportion.", "The states at the Fermi level are averaged over about 0.1 eV.", "A label such as Ca1 counts that element's sites, in the structure's order.", "The formation energy is relative to fcc Ca, fcc Ag and fcc Au."], "caution": "Some of these results are doubtful; see the notes after them.", "structure": {"cell": {"a": 4.611, "b": 5.919, "c": 7.569}, "sites": [["Ca", "2a", 0, 0.1085, 0], ["Ca", "2b", 0.5, 0.3777, 0.361], ["Ag", "2a", 0, 0.3899, 0.6457], ["Au", "2b", 0.5, 0.1177, 0.7202]], "relaxed_in": "r²SCAN", "before_relaxation": {"source": "a calculated one from the Open Quantum Materials Database", "space_group": "Pmc2_1", "cell": {"a": 4.665, "b": 5.982, "c": 7.495}, "sites": [["Ca", "2a", 0, 0.1073, 0], ["Ca", "2b", 0.5, 0.3799, 0.3594], ["Ag", "2a", 0, 0.3924, 0.6434], ["Au", "2b", 0.5, 0.1142, 0.7195]]}}, "values": {"formation_energy_eV_per_atom": -0.585, "energy_above_hull_meV_per_atom": 0, "cohesive_energy_eV_per_atom": 3.2, "band_gap_eV": 0.0, "states_at_fermi_level_per_eV_per_atom": 0.5, "unenhanced_sommerfeld_coefficient_mJ_per_K2_per_mol_of_atoms": 1.18, "density_g_per_cm3": 6.19, "volume_Å3_per_atom": 25.82, "magnetic_order": "none", "formation_energy_with_spin_orbit_eV_per_atom": -0.591, "band_gap_with_spin_orbit_eV": 0.0, "states_at_fermi_level_with_spin_orbit_per_eV_per_atom": 0.49, "dimensions_of_bonding": 3, "is_polar": true, "nearest_neighbours_Å": {"Ag–Au": 2.87, "Ca–Au": 3.12}, "neighbours": {"Ca1": "4 Au (2 at 3.13 and 2 at 3.14 Å), 3 Ag (1 at 3.15, 1 at 3.16 and 1 at 3.17 Å) and 8 Ca at 3.83 to 4.00 Å", "Ca2": "3 Au (2 at 3.12 and 1 at 3.17 Å), 4 Ag (2 at 3.14 and 2 at 3.16 Å) and 8 Ca at 3.83 to 4.05 Å", "Ag": "2 Au at 2.87 Å and 7 Ca at 3.14 to 3.17 Å", "Au": "2 Ag at 2.87 Å and 7 Ca at 3.12 to 3.17 Å"}, "lowest_mixture_of_other_formulas": [{"formula": "Ca4AgAu3", "space_group": "Pmm2", "share_of_atoms": 0.5, "formation_energy_eV_per_atom": -0.715, "structure_is_from": "Alexandria"}, {"formula": "Ca4Ag3Au", "space_group": "Pmm2", "share_of_atoms": 0.5, "formation_energy_eV_per_atom": -0.444, "structure_is_from": "OQMD"}], "energy_above_that_mixture_meV_per_atom": -6}, "notes_on_the_results": {"notes": ["Learned potentials relaxed some other structures of this formula and put them higher, and DFT didn't calculate them, so one may still be lower. The nearest is in space group Fm-3m, and is estimated to lie about 30 meV per atom higher.", "The relaxed crystal is itself among the listed phases, one from OQMD.", "No lower state came from starting with parallel spins."]}, "run_times": {"relaxation_and_ground_state": ["The learned potential PET-MAD, first guess at the structure, which DFT may not use (8 atoms): 17 s on 4 vCPUs (AMD EPYC).", "r²SCAN single point, 5 runs (8 atoms): from 18 s (160 k-points, light settings) to 56 s (450 k-points) on 4 vCPUs (AMD EPYC), summing to 2.9 min.", "r²SCAN relaxation (8 atoms, 200 k-points, 4 steps): 14 s on 16 vCPUs (AMD EPYC).", "r²SCAN single point with band energies (8 atoms, 224 k-points, bands at 180 k-points): 18 s on 16 vCPUs (AMD EPYC).", "r²SCAN single point with density of states (8 atoms, 108 k-points, 864-point k-mesh for the density of states): 18 s on 16 vCPUs (AMD EPYC).", "r²SCAN+SOC single point with density of states (8 atoms, 108 k-points, 864-point k-mesh for the density of states): 53 s on 16 vCPUs (AMD EPYC).", "Together these used 40 vCPU-minutes."]}}